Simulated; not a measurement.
{"formula": "MnPd7P2", "space_group": "I4/mmm", "property": "relaxed structure and formation energy", "method": {"name": "r²SCAN", "program": "dft", "known_error": "On magnetic metals in our tests, it missed measured formation enthalpies by 0.08 eV per atom and volumes by 2% on average. Its competing phases and elements may have used any of our builds. Put on one zero, their energies agreed within 0.13 meV per atom in nine of ten, but about one magnetic run in fifty ended in another state."}, "notes": ["A learned potential took the relaxation's first steps, and DFT finished it. No distortion of lower symmetry was looked for, except any that an order of spins or orbitals brings, so the crystal may be unstable against one.", "The hull is built from a list of measured and predicted phases of these elements, in the same method. Most of those were relaxed by a learned potential and then loosely by DFT, which in a few left the potential's cell as it was.", "In our tests the cohesive energies of 22 transition metals missed by 0.4 eV per atom on average, and a compound carries its elements' errors in proportion.", "The states at the Fermi level are averaged over about 0.1 eV.", "A label such as Pd1 counts that element's sites, in the structure's order.", "Our list of phases has no other structure of this formula, so none was compared.", "r²SCAN can give a metal moments that are too large, or that the real one lacks, and can choose the wrong order."], "values": {"formation_energy_eV_per_atom": -0.506, "energy_above_hull_meV_per_atom": 16, "cohesive_energy_eV_per_atom": 4.38, "band_gap_eV": 0.0, "states_at_fermi_level_per_eV_per_atom": 0.41, "unenhanced_sommerfeld_coefficient_mJ_per_K2_per_mol_of_atoms": 0.96, "density_g_per_cm3": 9.5, "volume_Å3_per_atom": 15.07, "magnetic_order": "ferromagnetic", "kind_of_order_is_decided_in_this_method": true, "net_moment_μB_per_formula_unit": 4.67, "dimensions_of_bonding": 3, "is_polar": false, "nearest_neighbours_Å": {"Pd–P": 2.36, "Mn–Pd": 2.79}, "neighbours": {"Mn": "12 Pd (4 at 2.79 and 8 at 2.81 Å) [cuboctahedron]", "Pd1": "4 Mn at 2.79 Å and 8 Pd at 2.81 Å [cuboctahedron]", "Pd2": "4 P at 2.50 Å and 6 Pd (4 at 2.79 and 2 at 2.84 Å) [PdP₄ tetrahedron, angles 104 to 112°]", "Pd3": "2 P at 2.36 Å (113° apart), 7 Pd (4 at 2.79, 2 at 2.81 and 1 at 2.84 Å) and 2 Mn at 2.81 Å", "P": "8 Pd (4 at 2.36 and 4 at 2.50 Å) [PPd₈ cube]"}, "shortest_distances_of_other_pairs_Å": {"Mn–Mn": 3.94}, "lowest_mixture_of_other_formulas": [{"formula": "MnPd5P", "space_group": "P4/mmm", "share_of_atoms": 0.509, "formation_energy_eV_per_atom": -0.528, "structure_is_from": "OQMD"}, {"formula": "Pd3P", "space_group": "Pnma", "share_of_atoms": 0.436, "formation_energy_eV_per_atom": -0.509, "structure_is_from": "the Materials Project"}, {"formula": "Mn3PdP2", "space_group": "Pmc2_1", "share_of_atoms": 0.054, "formation_energy_eV_per_atom": -0.579, "structure_is_by_analogy": true}], "energy_above_that_mixture_meV_per_atom": 16}, "structure": {"cell": {"a": 3.94, "c": 19.409}, "sites": [["Mn", "2a", 0, 0, 0], ["Pd", "2b", 0, 0, 0.5], ["Pd", "4d", 0, 0.5, 0.25], ["Pd", "8g", 0, 0.5, 0.1035], ["P", "4e", 0, 0, 0.3292]], "relaxed_in": "r²SCAN", "before_relaxation": {"source": "a calculated one from the Alexandria database", "space_group": "I4/mmm", "cell": {"a": 3.967, "c": 19.541}, "sites": [["Mn", "2a", 0, 0, 0], ["Pd", "2b", 0, 0, 0.5], ["Pd", "4d", 0, 0.5, 0.25], ["Pd", "8g", 0, 0.5, 0.1033], ["P", "4e", 0, 0, 0.3289]]}}, "notes_on_the_results": {"notes": ["Through its 4 P, Pd2 shares edges with 6 Pd, and corners with 16 Pd (Pd–P–Pd 104 to 176°). Through its 2 P, Pd3 shares an edge with 1 Pd, and corners with 12 Pd (Pd–P–Pd 72 to 176°). That count leaves out Mn.", "The formation energy is relative to antiferromagnetic δ-Mn (lower in r²SCAN than its usual form), fcc Pd (ferromagnetic in r²SCAN, unlike the real metal; the moments lower that metal by about 10 meV per Pd atom) and black P (measured enthalpies usually start from red P or else from white P, which lies higher).", "The relaxed crystal is itself among the listed phases, one from Alexandria."]}, "run_times": {"relaxation_and_ground_state": ["The learned potential PET-OMat, first guess at the structure, which DFT may not use (10 atoms): 8 s on 4 vCPUs (AMD EPYC).", "r²SCAN single point, 4 runs (10 atoms, spin-polarised): from 14 s (64 k-points) to 32 s (576 k-points, light settings) on 4 vCPUs (AMD EPYC), summing to 96 s.", "r²SCAN single point, 7 runs (spin-polarised): from 11 s (10 atoms, 675 k-points) to 75 s (40 atoms, 144 k-points, light settings) on 16 vCPUs (AMD EPYC), summing to 3.1 min.", "r²SCAN relaxation, 4 runs (spin-polarised): from 15 s (10 atoms, 256 k-points, 5 steps) to 1.8 min (20 atoms, 392 k-points, 5 steps) on 16 vCPUs, summing to 2.7 min.", "r²SCAN single point with band energies (10 atoms, 784 k-points, bands at 157 k-points, spin-polarised): 23 s on 16 vCPUs (AMD EPYC).", "Together these used 1.8 vCPU-hours."]}}